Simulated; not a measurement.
{"formula": "Rb4KCu3F12", "space_group": "I4/mmm", "property": "orbital make-up of the electronic states", "method": {"name": "r²SCAN, with Löwdin's projections of the states", "program": "our DFT code", "known_error": "In our tests on 61 crystals, our DFT code and VASP agreed within 0.05 eV on a centre and 1 point on a share nine times in ten, but another choice of orbitals often changes a share by 10 to 60% of itself, and typically moves a centre by 0.1 eV, or by 0.3 for an early metal's d and 0.7 for a metal's p."}, "notes": ["Our DFT code projects the states on free atoms' orbitals, made orthogonal by Löwdin's method, and our own script averages over energy, so counts and shares are approximate.", "A shell's centre is the mean energy of the middle 80% of its filled states, over all its element's atoms, and its marks are the means around their 10% and 90% points. Its count includes its share of the bonds, so a formally empty shell has one too.", "What a shell has below the lowest energy that is counted, as in the 2s bands of N, O and F, is left out, so its count can be short.", "Energies are from the valence-band top, and states are counted down to −12 eV, or −17 for Rb 4p and K 3p. A shell may have gaps between its marks, so its centre is a mean and needn't be a level. Weight in a distant band can pull a mark far out, and the centre too.", "The shares of the highest filled and the lowest empty state are means over any states that are degenerate with them. Those within 0.3 eV can differ, since a flatter band nearby can outweigh that state.", "The rest of the states lies in shells that aren't named, such as most elements' outer s, or in no orbital, as between the atoms. Most metals' empty p shells aren't projected on, so their neighbours' counts and shares take in part of that weight.", "These states are calculated without spin–orbit coupling, which would split Rb 4p.", "The remaining notes are on the crystal's structure and ground state.", "r²SCAN can choose the wrong magnetic order, or give one to a crystal that really has none."], "caution": "The crystal's structure or ground state is in some doubt; see the notes after the results.", "values": {"filled_shells": {"Rb 4p": {"electrons_per_atom": 6.0, "centre_eV": -8.59, "lower_mark_eV": -8.7, "upper_mark_eV": -8.3}, "K 3p": {"electrons_per_atom": 5.9, "centre_eV": -11.0, "lower_mark_eV": -11.0, "upper_mark_eV": -10.1}, "Cu 3d": {"electrons_per_atom": 9.0, "centre_eV": -2.61, "lower_mark_eV": -5.1, "upper_mark_eV": -0.9}, "F 2p": {"electrons_per_atom": 5.7, "centre_eV": -3.14, "lower_mark_eV": -4.9, "upper_mark_eV": -1.7}}, "shares_within_0.3_eV_of_the_valence_band_top_percent": {"Cu 3d": 74, "F 2p": 23, "the rest": 3}, "shares_within_0.3_eV_of_the_conduction_band_bottom_percent": {"Cu 3d": 62, "F 2p": 35, "the rest": 2}, "shares_of_the_highest_filled_state_percent": {"Cu 3d": 70, "F 2p": 27, "the rest": 3}, "shares_of_the_lowest_empty_state_percent": {"Cu 3d": 62, "F 2p": 35, "the rest": 2}}, "structure": {"cell": {"a": 8.517, "c": 8.387}, "sites": [["Rb", "8f", 0.25, 0.25, 0.25], ["K", "2a", 0, 0, 0], ["Cu", "2b", 0, 0, 0.5], ["Cu", "4c", 0, 0.5, 0], ["F", "4d", 0, 0.5, 0.25], ["F", "4e", 0, 0, 0.2812], ["F", "8i", 0.2864, 0, 0], ["F", "8j", 0.267, 0.5, 0]], "relaxed_in": "r²SCAN", "starting_structure": "a calculated one from the Alexandria database"}, "ground_state": {"method": "r²SCAN", "program": "our DFT code", "energy_above_hull_meV_per_atom": 6, "magnetic_order": "antiferromagnetic"}, "notes_on_the_results": {"notes": ["The highest energy at which Rb 4p holds most of the states is −8.36 eV, and the next band begins 1.95 eV above that. The highest energy at which K 3p holds most of the states is −10.96 eV, and the next band begins 2.05 eV above that.", "The remaining notes are on the crystal's structure and ground state.", "The crystal's relaxation began in space group Im-3m with 20 atoms in the primitive cell, and didn't keep that symmetry.", "Against the structure on which the magnetic orders were first compared, the lowest one's relaxation shifts atoms by up to 0.14 Å.", "Without a U, the gap in r²SCAN of a compound with moments on an open d shell can be several times too narrow."]}, "run_times": {"this_property": ["Our DFT code, r²SCAN single point with density of states (40 atoms, 4×4×4 k-mesh, 7×7×7 k-mesh for the density of states, spin-polarised): 44 s on 16 vCPUs (AMD EPYC)."]}}